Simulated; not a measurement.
{"formula": "CoSbAsO6", "space_group": "P-31c", "property": "magnetic ordering temperature, exchange couplings and magnons", "method": {"name": "r²SCAN+U (U = 2.3 eV on Co) fit to collinear orders' energies, with a classical Monte Carlo", "program": "The DFT code and UppASD 6.0.2", "known_error": "On oxides and fluorides with a U it was mostly too low, and came within a quarter of the measured ordering temperature for 7 of 9 in our first test but only 1 of 11 in a second, where it gave 0.1 to 2 times the measured one, and it was far too high for a ferromagnetic iodide."}, "notes": ["These values belong to the calculated collinear order, which may well not be the real one, and another order would have others.", "The couplings are from the energies of collinear orders, with the relaxed crystal held. 11 runs were made, in cells of up to 36 atoms. The k-meshes have 24 to 75 points.", "The model leaves out anisotropy, which can hold a collinear order against a small gain.", "The Curie–Weiss temperature is much rougher than an ordering temperature, and can have the wrong sign where couplings compete.", "A coupling's neighbours are the number of such pairs that an atom of its first site has, on average.", "With the same couplings, quantum spins S would have mean-field and Curie–Weiss temperatures (S + 1)/S times as large as these classical ones.", "With a U the couplings and magnons may still be too strong. Classical spins order too low, which can hide that in the temperature.", "The values leave out spin–orbit coupling.", "The remaining notes are on the crystal's structure and ground state.", "In our tests on oxides, the gap in r²SCAN with a U missed measured ones by 0.5 eV on average, and was about as often too wide as too narrow.", "r²SCAN+U can choose the wrong magnetic order, or give one to a crystal that really has none."], "caution": "Some of these results are doubtful; see the notes after them.", "structure": {"cell": {"a": 5, "c": 8.946}, "sites": [["Co", "2b", 0, 0, 0], ["Sb", "2c", "1/3", "2/3", 0.25], ["As", "2d", "2/3", "1/3", 0.25], ["O", "12i", 0.0215, 0.3685, 0.6346]], "relaxed_in": "r²SCAN+U (U = 2.3 eV on Co)", "starting_structure": "a calculated one from the Alexandria database"}, "values": {"neel_temperature_K": null, "mean_field_temperature_K": null, "curie_weiss_temperature_K": -25, "model_keeps_the_order": false, "magnon_bandwidth_meV": null, "mean_spins_with_what_they_induce_μB": {"Co": 3.0}, "chief_couplings": [{"pair": "Co–Co", "distance_Å": 4.47, "neighbours": 2, "spins": "opposed", "J_meV": -0.04}, {"pair": "Co–Co", "distance_Å": 5.0, "neighbours": 6, "spins": "parallel", "J_meV": -0.05}, {"pair": "Co–Co", "distance_Å": 6.71, "neighbours": 6, "spins": "opposed", "J_meV": -1.02}]}, "ground_state": {"method": "r²SCAN+U", "program": "dft", "energy_above_hull_meV_per_atom": 55, "magnetic_order": "antiferromagnetic"}, "notes_on_the_results": {"notes": ["They are fitted to E = −Σ J e·e over pairs of unit vectors, so a positive J favours parallel spins. There are 4 couplings, out to 8.9 Å, which take in those of longer bonds. Of the couplings, 1 is too small to tell from none, and taken as none. The fit has no separate term for 2 bonds within that reach, the shortest at 6.71 Å, so their couplings are either missing or taken in by others. The fit misses the energies by 0.02 meV per spin, where those energies span 6.2 meV per spin.", "All of one atom's couplings add up to: Co +5.87 meV. In such a sum each counts as positive where it favours this order. In the model, parallel spins lie 6.2 meV per spin above this order, with the structure held.", "Cooled in UppASD, the model ends in a spiral or canted state, 0.17 meV per spin below this order. That gain is 5.6% of the cooled state's energy. In that state the Co–Co pairs at 4.47 Å that are opposed in this order have a mean cosine of +0.50, and the Co–Co pairs at 5.00 Å that are parallel in this order have a mean cosine of −0.50.", "In a classical Monte Carlo (UppASD) the cooled state orders at 18 K, against 24 K in mean field. Since that state isn't the collinear order that was calculated, neither of its temperatures is given as a value."]}, "run_times": {"this_property": ["r²SCAN+U single point, 2 runs (18 atoms, 75 k-points, spin-polarised): 13 to 15 s each on 4 vCPUs (AMD EPYC).", "r²SCAN+U single point, 9 runs (36 atoms, spin-polarised): from 11 s to 20 s (both of those: 48 k-points) on 16 vCPUs (AMD EPYC), summing to 2.2 min.", "UppASD, classical Heisenberg Monte Carlo temperature scan with the model's ground state (2 spins and 14 couplings per cell, supercells of some thousands of spins): 24 s on 16 vCPUs (AMD EPYC).", "Together these used 44 vCPU-minutes."]}}